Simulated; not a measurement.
{"formula": "C4H8BF4LiO", "space_group": "P2_1/c", "property": "band gap", "method": {"name": "HSE06, without phonons or spin–orbit coupling, but for the values that name the coupling", "program": "dft"}, "caution": "The crystal's structure or ground state is in some doubt; see the notes after the results.", "values": {"band_gap_eV": 7.56, "gap_type": "direct", "valence_top_at": "Γ", "conduction_bottom_at": "Γ", "least_direct_gap_eV": 7.56, "band_gap_with_spin_orbit_eV": 7.56}, "structure": {"cell": {"a": 8.359, "b": 8.976, "c": 9.635, "beta": 110.21}, "sites": [["Li", "4e", 0.0401, 0.1616, 0.3565], ["H", "4e", 0.1587, 0.0329, 0.8827], ["H", "4e", 0.3812, 0.0679, 0.9296], ["H", "4e", 0.2412, 0.1532, 0.663], ["H", "4e", 0.1884, 0.4887, 0.6425], ["H", "4e", 0.4267, 0.1274, 0.6142], ["H", "4e", 0.3744, 0.5809, 0.641], ["H", "4e", 0.409, 0.1588, 0.3241], ["H", "4e", 0.4539, 0.6442, 0.2798], ["B", "4e", 0.1515, 0.6779, 0.9299], ["C", "4e", 0.2706, 0.0818, 0.965], ["C", "4e", 0.3325, 0.2082, 0.6218], ["C", "4e", 0.3075, 0.0255, 0.121], ["C", "4e", 0.4131, 0.1539, 0.2124], ["O", "4e", 0.2377, 0.2385, 0.9734], ["F", "4e", 0.0364, 0.7152, 0.3411], ["F", "4e", 0.0966, 0.5368, 0.866], ["F", "4e", 0.1387, 0.6803, 0.0718], ["F", "4e", 0.3142, 0.707, 0.9362]], "relaxed_in": "r²SCAN+rVV10", "starting_structure": "one from the Crystallography Open Database, whose cell is measured, but whose atoms' places may be assumed or poorly refined"}, "ground_state": {"method": "r²SCAN+rVV10", "program": "dft", "energy_above_hull_meV_per_atom": 101, "band_gap_eV": 6.28, "magnetic_order": "none"}, "notes_on_the_results": {"notes": ["Spin–orbit coupling doesn't change the gap in r²SCAN on this structure, and so is taken not to change HSE06's.", "The remaining notes are on the crystal's structure and ground state.", "The crystal's relaxation moved far from the starting structure.", "Its volume ends 9% smaller and its cell's a ends 7% shorter than in the measured structure from which it began. The calculation leaves out thermal and zero-point expansion."], "on_the_method": {"known_error": "In our tests on 19 crystals other than halides to which it gave over 6 eV, HSE06 missed the measured gap, mostly an edge of absorption, by 0.65 eV on average, and was usually too narrow."}}, "run_times": {"this_property": ["HSE06 single point with band energies (76 atoms, 12 k-points, bands at 6 k-points): 25 s on 32 vCPUs (AMD EPYC).", "r²SCAN single point, 2 runs (76 atoms): 8 s (16 k-points) and 15 s (60 k-points) on 16 vCPUs (AMD EPYC).", "r²SCAN single point with band energies, 2 runs (76 atoms, 16 k-points): 13 s (bands at 5 k-points) and 22 s (bands at 46 k-points) on 16 vCPUs (AMD EPYC).", "r²SCAN+SOC single point with band energies (76 atoms, 16 k-points, with a search for the band edges over many further k-points): 31 s on 16 vCPUs (AMD EPYC).", "Together these used 37 vCPU-minutes.", "Of these, the runs added for a study of the band edges with spin–orbit coupling (methods run: r²SCAN, r²SCAN+SOC) used 24 vCPU-minutes.", "A calculation may also rest on runs that weren't added for it."]}}